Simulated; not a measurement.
{"title": "Solution and diffusion of F in amorphous W₆₄B₂₀N₁₆", "host": "amorphous W₆₄B₂₀N₁₆", "guest": "F", "method": "Plane-wave PAW DFT in VASP 6.6.1, as means over periodic cells of 100 to 120 atoms that learned potentials quenched. The learned potential PET-MAD-S 1.6 mapped the guest's sites and hops. r²SCAN chose among them, and relaxed the lowest site and the highest saddle. PBEsol and RPBE are single points on those structures, scaled to their own volumes of the host, and may themselves prefer others. The searches, relaxations and vibrations used 400 eV, the k-point (¼, ¼, ¼), Gaussian smearing of 0.15 eV and, for most elements, cheaper PAW files. The final single points used 500 eV, a shifted 2×2×2 mesh and smearing of 0.1 eV, extrapolated to none, with the files B_GW, N_GW_new, F_GW_new, W_sv. Atoms were moved without spin. r²SCAN's final run was repeated from starting moments for the glass alone, and for another structure if that or a rough test of its own gained over 0.01 eV. The lower counts, and the other methods have no spin. r²SCAN favours moments, so a few μB in a cell needn't mean that the real glass is magnetic. The potential's own forces on the glass alone were subtracted from it, and we added weak springs against the glass's rearrangements, which it puts too low. Sites and tops were ranked by DFT's single points, less the potential's estimate of their further relaxation, and it also chose the steps of DFT's relaxations. The highest saddle was converged on DFT's forces, has a negative curvature along its mode, and was relaxed to both sides. The energies of the other sites and tops are r²SCAN's single points at structures that the potential relaxed, and so are too high, and can lie over the converged saddle. The chain's neighbours and jumps are all the potential's, and its sample of places is spread evenly over the potential's ranking.", "lab_check": "This sort of case hasn't been checked against measurements. For H in metallic glasses, the same calculation mostly gave barriers that were too high, by 30 to 80%, and too low a D.", "known_errors": "Six cells with H, O or F were repeated in r²SCAN in four ways: on a 3×3×3 mesh, at 600 eV with more exact PAW files, relaxed on the final settings, and in a second program (our DFT code). The activation energy of diffusion moved by at most 0.08 eV or 6%, and the solution energy by at most 0.03 eV or 14% for H, and 0.11 eV or 3% for O and F. The search can err by more. A harder map, from another seed, changed neither energy in three cells with H. In six with O or F it left the solution energy alone, and changed the activation energy by −7 to +3%, or once by −13% through a fall of the glass's own. In three with Cl it moved the solution energy by −0.9 to +0.2 eV (up to 70%), and the activation energy by −8 to +39%. Relaxing four more sites in DFT gave a lower total energy in 2 of 12 cells with O or F, by 8 and 24% of the activation energy, perhaps through falls of the glass's own. No other guest had these tests. They came before a further search, with the guest in each host atom's place, which a cell names if it had it. Between the cells of one glass, the activation energy of diffusion has a standard deviation of about 15%. The solution energy's is 0.06 eV for H in alloys and 0.2 eV in nitrides and carbides (of a typical 0.4 eV), 0.2 to 0.3 eV for N, O and F (about 10%), 0.3 to 0.4 eV for B, C and Cl (35 to 50%), and 0.2, 0.45 and 0.7 eV for He, S and Ar (about 20%). Br's is 0.7 eV, as large as its typical value. A smaller difference between two hosts may be chance.", "the_host": {"cells": "3 periodic cells with no surface, chosen from four or five for a low energy and no strong Bragg peak, though so small a cell can be partly ordered or demixed. Learned potentials quenched them from the melt (NEP89, under 1 GPa, at about 10 and 200 K/ps; PET-MAD-S 1.6 at about 400 K/ps), with springs to keep hot anions from pairing. The learned PET-MAD-S 1.6 annealed each briefly and kept whichever of 630 or more local disturbances, swaps of unlike atoms among them, lowered it, and r²SCAN relaxed it to about zero stress, in our DFT code, which also gave its density and modulus. Such a glass can still settle further, and a deposited film can be more porous, less pure or crystalline.", "atoms_in_a_cell": {"B": 22, "N": 18, "W": 70}, "density_g_cm3": 16.06, "rough_bulk_modulus_GPa": 290.0}, "definitions": "The guest is one added, neutral atom in a cell of fixed size. No atom is taken out, so a slow reaction with the film could end lower. Its solution energy is that of the lowest site found, over the glass and one atom's share of F₂ gas, in the same method. The activation energy of permeation is that of the highest saddle on the lowest chain of hops found that repeats without end, in whichever direction is easiest, from the same zero, and can be negative. That of diffusion is the difference of the two. Both are for a dilute guest that has found the lowest site, with no pores, surfaces or other guests, and none of the three includes vibrations. A chain restores the glass once in each period, so any easier way that leaves it changed, as by trading places with its atoms, is missed. Sites at which the potential shows that the glass has had a fall of its own aren't used. Where DFT still finds that the glass's moves at the site or the saddle lower it without the guest, that energy counts from the lower glass. The guest's own damage can hide such a fall, and none is taken out of the total energies of the chain and the other places. Vibrations are the guest's own, harmonic, with the host held, and at the saddle the two highest count. All three can be real there, since the unstable mode also moves the host. A zero-point term is to be added to its energy. D can be off by several orders of magnitude, and by most when cold. It's the chain's mean squared jump times the quantum harmonic rate from the lowest site over the highest saddle, with no tunnelling, no other sites filled and no other saddles. Its mean over the cells is geometric. A partial volume comes from the rise in pressure and the host's rough bulk modulus, and so does the estimated change at a relaxed volume, which isn't included in any value. Neighbours are at most 15% farther than the nearest atom, or 28% once each distance is divided by the sum of the two covalent radii. atoms_near gives the x, y and z from the guest, in Å, of the atoms within 3.4 Å. Charges are Bader's.", "means_over_the_cells": {"solution_energy_eV": {"r²SCAN": -2.59, "PBEsol": -2.28, "RPBE": -1.92}, "activation_energy_of_permeation_eV": {"PBEsol": 0.76, "RPBE": 1.01}, "activation_energy_of_diffusion_eV": {"r²SCAN": 3.36, "PBEsol": 3.29, "RPBE": 3.2}, "zero-point_terms_eV": {"r²SCAN": {"solution_energy": 0.02, "activation_energy_of_permeation": 0.02, "activation_energy_of_diffusion": 0.01}}, "log10_of_D_in_m²_per_s": {"25 °C": {"r²SCAN": -63.9, "PBEsol": -62.8, "RPBE": -61.2, "spread": 2.6}, "100 °C": {"r²SCAN": -52.4, "PBEsol": -51.5, "RPBE": -50.3, "spread": 2.1}, "400 °C": {"r²SCAN": -32.2, "PBEsol": -31.7, "RPBE": -31.0, "spread": 1.2}}, "log10_of_the_ideal_gas's_pressure_in_bar_that_half_fills_the_lowest_site": {"25 °C": {"r²SCAN": -78.6, "PBEsol": -68.3, "RPBE": -55.9, "spread": 22.7}, "100 °C": {"r²SCAN": -61.1, "PBEsol": -52.9, "RPBE": -43.0, "spread": 18.1}, "400 °C": {"r²SCAN": -30.3, "PBEsol": -25.7, "RPBE": -20.2, "spread": 10.0}}}, "methods_agree_on_the_sign_of": {"solution_energy": true, "activation_energy_of_permeation": true}, "methods'_spread_as_a_%_of_the_activation_energy_of_diffusion": 5, "by_cell": {"cell 1": {"search": "On the potential, 220 starts, 100 shakes of the lower sites and 754 rough paths gave sites at 130 places over 1 Å apart, and 45 saddles. No saddles were found to join 14 of the paths that were refined, which count by their highest points. In its further search for the lowest site, 1139 starts had the guest in a host atom's place, and that atom in a hole beside it.", "solution_energy_eV": {"r²SCAN": -2.14, "PBEsol": -1.79, "RPBE": -1.38}, "no_activation_energy": "DFT converged no saddle at the highest top of the lowest chain. r²SCAN's single point at the potential's structure for that top lies 2.9 eV over the lowest site, in total energy on the searches' settings.", "r²SCAN": {"lowest_site": {"neighbours_Å": "W 2.08, W 2.18, W 2.30", "charge_e": -0.77, "cell's_moment_μB": {"with_the_guest": 0.0, "glass_alone": 0.0}, "wavenumbers_per_cm": "209, 328, 471", "partial_volume_Å³": 7.6, "estimated_change_at_a_relaxed_volume_eV": -0.1, "host's_largest_move_Å": "N 3.24", "without_the_guest": "the glass relaxes to another state, at +0.30 eV on the searches' settings", "atoms_near": "W 0.82 1.12 1.55; W 1.58 0.15 -1.50; W -2.23 -0.53 0.06; N -0.13 0.82 -2.35; N 0.78 -1.75 -1.62; B -0.29 2.54 0.12; N 2.41 0.99 0.16; W -0.94 -1.19 -2.41; W -1.05 -0.72 2.73; W -0.47 -2.91 0.89; B 1.49 -2.28 1.70; N -2.94 1.19 -1.07; W -1.97 1.69 2.11; W 3.14 -0.85 0.80"}, "total_energies_over_the_lowest_site's_on_the_searches'_settings_eV": {"an_even_sample_of_the_places": [["2 N, 4 W", 1.51], ["1 N, 3 W", 2.71], ["1 B, 3 W", 2.04], ["2 N, 4 W", 2.53], ["1 N, 4 W", 2.7], ["1 N, 4 W", 3.27], ["1 N, 4 W", 3.27], ["4 W", 3.27], ["1 N, 5 W", 3.95], ["1 B, 3 W", 4.99]]}}}, "cell 2": {"search": "On the potential, 220 starts, 100 shakes of the lower sites and 691 rough paths gave sites at 110 places over 1 Å apart, and 56 saddles. No saddles were found to join 17 of the paths that were refined, which count by their highest points. In its further search for the lowest site, 1147 starts had the guest in a host atom's place, and that atom in a hole beside it.", "solution_energy_eV": {"r²SCAN": -3.41, "PBEsol": -3.17, "RPBE": -2.69}, "activation_energy_of_permeation_eV": {"PBEsol": 0.63, "RPBE": 0.97}, "activation_energy_of_diffusion_eV": {"r²SCAN": 4.01, "PBEsol": 3.8, "RPBE": 3.66}, "r²SCAN": {"lowest_site": {"neighbours_Å": "W 2.12, W 2.25, W 2.39", "charge_e": -0.8, "cell's_moment_μB": {"with_the_guest": 0.0, "glass_alone": 0.0}, "wavenumbers_per_cm": "225, 244, 409", "partial_volume_Å³": 5.0, "estimated_change_at_a_relaxed_volume_eV": -0.06, "host's_largest_move_Å": "N 1.88", "without_the_guest": "the glass relaxes to another state, at +0.05 eV on the searches' settings", "atoms_near": "W 0.81 1.85 -0.64; W -2.21 -0.16 0.42; W 2.03 -1.21 -0.35; N 1.05 -1.94 1.38; N -1.20 0.39 2.28; N -1.00 1.85 -1.57; N 1.27 -0.54 -2.23; N 2.72 0.82 -0.56; W -0.70 -1.58 2.36; B -1.63 -2.49 0.46; W 0.73 0.86 2.82; N -2.73 -0.29 -1.54; W -0.13 0.76 -3.05; W 0.26 -3.38 0.11"}, "highest_saddle": {"neighbours_Å": "B 1.95, W 2.01, W 2.10", "charge_e": -0.8, "cell's_moment_μB": {"with_the_guest": 0.0, "glass_alone": 0.0}, "wavenumbers_per_cm": "225, 294, 570", "partial_volume_Å³": 9.8, "estimated_change_at_a_relaxed_volume_eV": -0.15, "host's_largest_move_Å": "W 0.68", "without_the_guest": "the glass relaxes back", "atoms_near": "B -1.08 1.61 -0.21; W 0.79 -0.36 -1.81; W -1.27 -0.82 1.45; N 2.20 -0.62 -0.27; N 0.71 -1.29 1.96; W -0.16 1.97 1.82; W 1.27 -2.36 0.31; W 2.15 0.17 1.83; W -2.17 -1.32 -1.65; W 0.62 2.86 -0.93; B 1.96 2.21 0.88; B 0.17 -2.69 -1.76; W -3.14 0.70 -0.31; W -1.63 1.56 -2.38; W -1.32 -3.12 0.12"}, "total_energies_over_the_lowest_site's_on_the_searches'_settings_eV": {"an_even_sample_of_the_places": [["2 N, 4 W", 2.32], ["1 N, 3 W", 2.73], ["2 N, 4 W", 3.52], ["2 B, 3 W", 3.54], ["1 N, 4 W", 3.5], ["4 W", 4.24], ["1 N, 4 W", 4.25], ["1 N, 4 W", 4.64], ["3 B, 4 W", 5.32], ["4 W", 5.59]], "one_period_of_the_chain": [{"from": "1 B, 2 N, 4 W", "site_eV": 4.31, "jump_Å": 3.0, "through": "1 B, 3 W", "converged_saddle_eV": 4.05}, {"from": "1 B, 2 W", "site_eV": 2.2, "jump_Å": 2.3, "through": "1 B, 2 W", "top_eV": 3.75}, {"from": "1 B, 3 W", "site_eV": 3.32, "jump_Å": 1.5, "through": "2 N, 2 W", "top_eV": 4.32}, {"from": "2 N, 4 W", "site_eV": 3.59, "jump_Å": 1.7, "through": "1 B, 3 W", "top_eV": 4.21}, {"from": "1 B, 5 W", "site_eV": 4.05, "jump_Å": 1.7, "saddle": "none on the potential"}, {"from": "2 N, 4 W", "site_eV": 2.46, "jump_Å": 2.1, "through": "3 W", "rough_path's_top_eV": 3.37}, {"from": "3 W", "site_eV": 2.31, "jump_Å": 0.2, "through": "3 W", "top_eV": 2.94}, {"from": "3 W", "site_eV": 2.95, "jump_Å": 0.2, "through": "3 W", "top_eV": 2.83}, {"from": "3 W", "site_eV": 2.78, "jump_Å": 1.0, "through": "4 W", "top_eV": 3.08}, {"from": "4 W", "site_eV": 3.24, "jump_Å": 2.6, "through": "1 B, 3 W", "rough_path's_top_eV": 3.36}, {"from": "1 B, 2 N, 4 W", "site_eV": 3.8, "jump_Å": 0.2, "through": "1 B, 2 N, 4 W", "top_eV": 4.24}]}}}, "cell 3": {"search": "On the potential, 220 starts, 100 shakes of the lower sites and 533 rough paths gave sites at 118 places over 1 Å apart, and 44 saddles. No saddles were found to join 15 of the paths that were refined, which count by their highest points. In its further search for the lowest site, 1124 starts had the guest in a host atom's place, and that atom in a hole beside it.", "solution_energy_eV": {"r²SCAN": -2.22, "PBEsol": -1.89, "RPBE": -1.68}, "activation_energy_of_permeation_eV": {"PBEsol": 0.88, "RPBE": 1.06}, "activation_energy_of_diffusion_eV": {"r²SCAN": 2.71, "PBEsol": 2.78, "RPBE": 2.74}, "r²SCAN": {"lowest_site": {"neighbours_Å": "W 2.10, W 2.38, W 2.39", "charge_e": -0.78, "cell's_moment_μB": {"with_the_guest": 0.0, "glass_alone": 0.0}, "wavenumbers_per_cm": "144, 227, 393", "partial_volume_Å³": 10.5, "estimated_change_at_a_relaxed_volume_eV": -0.15, "host's_largest_move_Å": "N 2.32", "without_the_guest": "the glass relaxes to another state, at +0.82 eV on the searches' settings", "atoms_near": "W -1.87 -0.41 -0.88; W 0.14 0.50 2.33; W 1.72 0.16 -1.65; N 1.72 1.91 -0.72; N -0.86 -1.93 -1.67; N -1.89 1.56 -1.22; N 1.82 -0.65 1.94; N 0.01 -2.63 1.08; W 1.93 -2.05 0.45; B -1.32 2.01 1.59; W 2.59 1.23 1.18"}, "highest_saddle": {"neighbours_Å": "W 2.02, W 2.07, W 2.31, W 2.41", "charge_e": -0.8, "cell's_moment_μB": {"with_the_guest": 0.0, "glass_alone": 0.0}, "wavenumbers_per_cm": "130, 419, 561", "partial_volume_Å³": 13.7, "estimated_change_at_a_relaxed_volume_eV": -0.23, "host's_largest_move_Å": "B 0.64", "without_the_guest": "the glass relaxes to another state, at +0.16 eV on the searches' settings", "atoms_near": "W -0.25 0.98 -1.75; W -1.68 0.30 1.17; W 1.25 -1.92 -0.26; B 0.41 -1.51 1.82; W 1.97 0.29 1.35; N 0.12 -0.98 -2.28; B 2.52 -0.21 -0.68; W -1.31 -2.69 0.69; W 2.18 2.08 -0.96; B -1.15 -1.41 2.66; N -2.09 0.86 -2.35; B -3.05 -1.42 0.13; W 0.37 0.21 3.36"}, "total_energies_over_the_lowest_site's_on_the_searches'_settings_eV": {"an_even_sample_of_the_places": [["2 N, 3 W", 1.63], ["2 N, 2 W", 2.02], ["3 N, 3 W", 2.65], ["4 W", 2.24], ["3 W", 3.07], ["2 N, 4 W", 3.35], ["2 N, 3 W", 3.53], ["5 W", 4.12], ["4 W", 3.98], ["1 B, 3 W", 4.91]], "one_period_of_the_chain": [{"from": "1 N, 6 W", "site_eV": 2.07, "jump_Å": 2.9, "through": "4 W", "converged_saddle_eV": 2.57}, {"from": "1 N, 4 W", "site_eV": 2.35, "jump_Å": 1.0, "through": "1 N, 4 W", "rough_path's_top_eV": 2.87}, {"from": "2 N, 3 W", "site_eV": 1.63, "jump_Å": 2.7, "through": "1 N, 3 W", "rough_path's_top_eV": 2.35}, {"from": "1 N, 3 W", "site_eV": 0.66, "jump_Å": 3.5, "through": "3 W", "top_eV": 2.83}, {"from": "4 W", "site_eV": 2.25, "jump_Å": 1.2, "through": "4 W", "top_eV": 2.43}, {"from": "1 N, 4 W", "site_eV": 2.01, "jump_Å": 2.1, "through": "1 N, 2 W", "converged_saddle_eV": 2.02}, {"from": "1 B, 1 N, 5 W", "site_eV": 2.42, "jump_Å": 0.4, "saddle": "none on the potential"}, {"from": "1 B, 1 N, 5 W", "site_eV": 2.37, "jump_Å": 0.0, "through": "1 B, 1 N, 4 W", "top_eV": 2.37}, {"from": "1 B, 1 N, 5 W", "site_eV": 1.95, "jump_Å": 1.2, "through": "1 N, 4 W", "top_eV": 2.43}, {"from": "1 N, 3 W", "site_eV": 2.39, "jump_Å": 0.8, "through": "4 W", "rough_path's_top_eV": 2.88}, {"from": "4 W", "site_eV": 2.81, "jump_Å": 2.4, "through": "6 W", "top_eV": 3.14}, {"from": "1 N, 6 W", "site_eV": 2.01, "jump_Å": 0.0, "through": "1 N, 6 W", "top_eV": 2.02}]}}}}, "doubts": ["Some of these results are doubtful; see the notes after them."], "notes_on_the_results": {"doubts": ["In cell 1, at the lowest site one of the host's N atoms has moved 3.2 Å, to another place. The search can miss lower sites of that sort, and the way to this one wasn't calculated.", "In cell 2, at the lowest site one of the host's N atoms has moved 1.9 Å, to another place. The search can miss lower sites of that sort, and the way to this one wasn't calculated.", "In cell 2, DFT didn't join one of the chain's converged saddles to both sites of its hop, so that hop may have a higher one.", "In cell 3, the guest at another site set off a fall of the glass's own, of 0.37 eV in r²SCAN on the searches' settings, so this cell isn't fully settled. Counted from that lower glass, the site was less deep. That glass's own saddles weren't calculated, so the activation energies are unsure by about as much as the fall.", "In cell 3, at the lowest site one of the host's N atoms has moved 2.3 Å, to another place. The search can miss lower sites of that sort, and the way to this one wasn't calculated.", "The mean activation energies are over only 2 of the 3 cells."]}, "run_times": ["r²SCAN relaxation of the glass alone, in VASP, 3 runs (110 atoms): 374 to 596 s each on 16 vCPUs (AMD EPYC, Intel Xeon).", "a map of the guest's sites and hops on the learned potential PET-MAD-S 1.6, 3 runs (111 atoms): 6,602 to 8,399 s each on 32 vCPUs (AMD EPYC).", "r²SCAN single points, relaxations and vibrations at the guest's sites, in VASP, 8 runs (111 atoms): 589 to 2,806 s each on 32 vCPUs (AMD EPYC, Intel Xeon).", "final r²SCAN single point without spin, in VASP, 11 runs (110 to 111 atoms): 715 to 1,471 s each on 32 vCPUs (AMD EPYC, Intel Xeon).", "final r²SCAN single point with spin, in VASP, 3 runs (110 atoms): 1,458 to 3,373 s each on 32 vCPUs (AMD EPYC, Intel Xeon).", "r²SCAN single points with and without spin, in VASP, 8 runs (110 to 111 atoms): 423 to 716 s each on 16 vCPUs (AMD EPYC, Intel Xeon).", "final PBEsol single point without spin, in VASP, 11 runs (110 to 111 atoms): 386 to 934 s each on 32 vCPUs (AMD EPYC, Intel Xeon).", "final RPBE single point without spin, in VASP, 11 runs (110 to 111 atoms): 502 to 923 s each on 32 vCPUs (AMD EPYC, Intel Xeon).", "r²SCAN relaxation of the glass with its guest taken out, in VASP, 21 runs (110 atoms): 396 to 1,357 s each on 16 vCPUs (AMD EPYC, Intel Xeon).", "r²SCAN single points, saddles and vibrations along the guest's chains of hops, in VASP, 3 runs (111 atoms): 14,502 to 46,897 s each on 32 vCPUs (AMD EPYC).", "the guest in the host's atoms' places, on the learned potential PET-MAD-S 1.6, 3 runs (111 atoms): 1,467 to 1,906 s each on 32 vCPUs (AMD EPYC, Intel Xeon).", "r²SCAN single points of the guest's gas or crystal, in VASP (2 atoms): 250 s on 16 vCPUs (Intel Xeon).", "PBEsol single points of the guest's gas or crystal, in VASP (2 atoms): 228 s on 16 vCPUs (AMD EPYC).", "RPBE single points of the guest's gas or crystal, in VASP (2 atoms): 241 s on 16 vCPUs (AMD EPYC)."]}